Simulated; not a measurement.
{"formula": "CaY2Zn4Si4", "space_group": "Immm", "property": "orbital make-up of the electronic states", "method": {"name": "r²SCAN, with Löwdin's projections of the states", "program": "our DFT code", "known_error": "In our tests on 61 crystals, our DFT code and VASP agreed within 0.05 eV on a centre and 1 point on a share nine times in ten, but another choice of orbitals often changes a share by 10 to 60% of itself, and typically moves a centre by 0.1 eV, or by 0.3 for an early metal's d and 0.7 for a metal's p."}, "notes": ["Our DFT code projects the states on free atoms' orbitals, made orthogonal by Löwdin's method, and our own script averages over energy, so counts and shares are approximate.", "A shell's centre is the mean energy of the middle 80% of its filled states, over all its element's atoms, and its marks are the means around their 10% and 90% points. Its count includes its share of the bonds, so a formally empty shell has one too.", "In our tests against measurement (in arXiv:1505.05245 and arXiv:2007.11150), r²SCAN put the d states of Zn and Cd 1.6 to 3.2 eV too high.", "Energies are from the Fermi level, and states are counted down to −17 eV. A shell may have gaps between its marks, so its centre is a mean and needn't be a level. Weight in a distant band can pull a mark far out, and the centre too.", "Densities of states are of both spins, and are converged to about 5%, except beside narrow peaks and in dips. Those at the Fermi level are averaged over about 0.1 eV, so beside a steep edge they take in its tail.", "The rest of the states lies in shells that aren't named, such as most elements' outer s, or in no orbital, as between the atoms. Most metals' empty p shells aren't projected on, so their neighbours' counts and shares take in part of that weight.", "The empty d shell of Ca is projected on for the shares, and not for the counts.", "The d shells of Ca and Y are wide enough to take in part of the neighbours' states, so their weight in the filled states and at the Fermi level can be too high."], "values": {"filled_shells": {"Y 4d": {"electrons_per_atom": 2.4, "centre_eV": -2.56, "lower_mark_eV": -7.7, "upper_mark_eV": -0.3}, "Zn 3d": {"electrons_per_atom": 9.9, "centre_eV": -8.05, "lower_mark_eV": -8.5, "upper_mark_eV": -7.6}, "Si 3p": {"electrons_per_atom": 3.7, "centre_eV": -3.25, "lower_mark_eV": -7.0, "upper_mark_eV": -1.1}}, "states_at_the_fermi_level_per_eV_per_atom": 0.32, "mean_states_per_eV_per_atom_in_ranges_from_the_fermi_level": {"−1.5 to 0 eV": 0.33, "−0.3 to 0 eV": 0.36, "0 to 0.3 eV": 0.26, "0 to 1.5 eV": 0.31}, "shares_at_the_fermi_level_percent": {"Y 4d": 47, "Si 3p": 24, "Ca 3d": 8, "Zn 3d": 2, "the rest": 19}, "states_at_the_fermi_level_per_eV_per_atom_of_its_element": {"Ca 3d": 0.29, "Y 4d": 0.81, "Zn 3d": 0.015, "Si 3p": 0.21}}, "structure": {"cell": {"a": 4.088, "b": 4.108, "c": 24.426}, "sites": [["Ca", "2a", 0, 0, 0], ["Y", "4j", 0.5, 0, 0.3561], ["Zn", "4i", 0, 0, 0.2506], ["Zn", "4j", 0.5, 0, 0.0943], ["Si", "4i", 0, 0, 0.4517], ["Si", "4j", 0.5, 0, 0.19]], "relaxed_in": "r²SCAN", "starting_structure": "a calculated one from the Open Quantum Materials Database"}, "ground_state": {"method": "r²SCAN", "program": "our DFT code", "energy_above_hull_meV_per_atom": 37, "magnetic_order": "none"}, "notes_on_the_results": {"notes": ["Within 1.5 eV of the Fermi level the density of states, per eV and atom and averaged over about 0.1 eV, is highest (0.60) at +1.25 eV. Within 1.5 eV of the Fermi level it is lowest (0.17) at +0.85 eV."]}, "run_times": {"this_property": ["Our DFT code, r²SCAN single point with density of states, 2 runs (11 atoms, 9×9×9 k-mesh, 16×16×16 k-mesh for the density of states): 48 to 54 s each on 16 vCPUs (AMD EPYC).", "Of these, the runs added for the analysis of the shells (methods run: r²SCAN) used 13 vCPU-minutes.", "Of these, the runs added for the analysis of the Fermi level (methods run: r²SCAN) used 14 vCPU-minutes.", "A calculation may also rest on runs that weren't added for it."]}}